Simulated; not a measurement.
{"series": "Knocking atoms off bare Ge(111), with adatoms and rest atoms (2×2), along the normal", "what_changes": "the kicked atoms", "about": "These values are gathered from the members' own records, and the series may have further members that aren't given here. A pair of members is compared in the methods that have both. The methods disagree on it if two put it in opposite orders, each by more than any stated margin, and it's otherwise too close to tell if one is within that margin. Signs are counted likewise. A percentage is null where the mean size is within the margin. Agreement between methods doesn't show that they're right.", "quantities": [{"quantity": "the least kick that takes it off, in eV", "methods_and_checks": ["Molecular dynamics in r²SCAN in VASP, on few k-points, with each threshold found to within 3%. Where surfaces are compared, each has one site, chosen for its few bonds to the host, and beside a foreign atom if any is. It needn't be the easiest site. A group's atoms all get the same velocity, and the threshold for a recoil of just one of them could be quite different. A sample was searched again in other functionals. Three thresholds in r²SCAN were checked against electron-beam damage. A threshold's largest part is the energy to free an atom, which was checked by 24 elements' cohesive energies, without zero-point or spin–orbit terms. In r²SCAN those are a mean of 0.36 eV (6%) off, and the differences between elements 0.51 eV (25%), of which 94% have the right sign. The three thresholds meet the marks that were set beforehand, but those differences miss theirs, of 20%, so a comparison between elemental solids is rough."], "members": [{"member": "Ge from atom 62, with 3 bonds to Ge", "r²SCAN": 5.92}, {"member": "Ge from atom 72, with 4 bonds to Ge", "r²SCAN": 5.69}]}, {"quantity": "the frozen removal energy, in eV", "methods_and_checks": ["In VASP, on few k-points. The energy to take the kicked atoms far away with every atom frozen, theirs and the slab's, as single points on the r²SCAN structure. The slab and the free atoms are each neutral, and each the lowest that a few starting spins led to. The other methods start from r²SCAN's electronic states, and only rVV10 has long-range dispersion. Nothing relaxes, so it's more than a desorption energy. It can't be measured."], "members": [{"member": "Ge from atom 62, with 3 bonds to Ge", "r²SCAN": 5.35, "r²SCAN+rVV10": 5.51, "PBEsol": 5.34, "RPBE": 4.43, "HSE06": 5.46}, {"member": "Ge from atom 72, with 4 bonds to Ge", "r²SCAN": 4.91, "r²SCAN+rVV10": 5.07, "PBEsol": 5.32, "RPBE": 4.4, "HSE06": 4.98}], "agreement": {"margin": 0.1, "all methods": {"on_each_member's_sign": {"agree": 2, "disagree": 0}, "on_each_pair's_order": {"agree": 0, "disagree": 0, "too_close_to_tell": 1}}, "r²SCAN+rVV10 against r²SCAN": {"on_each_member's_sign": {"agree": 2, "disagree": 0}, "on_each_pair's_order": {"agree": 1, "disagree": 0}, "mean_difference": 0.16, "mean_absolute_difference_as_percent_of_the_mean_size": 3.1, "mean_absolute_difference_in_changes_between_members_as_percent_of_their_mean_size": 0.0}, "PBEsol against r²SCAN": {"on_each_member's_sign": {"agree": 2, "disagree": 0}, "on_each_pair's_order": {"agree": 0, "disagree": 0, "too_close_to_tell": 1}, "mean_difference": 0.2, "mean_absolute_difference_as_percent_of_the_mean_size": 4.1, "mean_absolute_difference_in_changes_between_members_as_percent_of_their_mean_size": 95.5}, "RPBE against r²SCAN": {"on_each_member's_sign": {"agree": 2, "disagree": 0}, "on_each_pair's_order": {"agree": 0, "disagree": 0, "too_close_to_tell": 1}, "mean_difference": -0.715, "mean_absolute_difference_as_percent_of_the_mean_size": 13.9, "mean_absolute_difference_in_changes_between_members_as_percent_of_their_mean_size": 93.2}, "HSE06 against r²SCAN": {"on_each_member's_sign": {"agree": 2, "disagree": 0}, "on_each_pair's_order": {"agree": 1, "disagree": 0}, "mean_difference": 0.09, "mean_absolute_difference_as_percent_of_the_mean_size": 1.8, "mean_absolute_difference_in_changes_between_members_as_percent_of_their_mean_size": 9.1}}}]}